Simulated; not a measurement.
{"formula": "CaAl2SiO6", "space_group": "Cc", "property": "Bader charges", "method": {"name": "r²SCAN, with Bader's analysis of the density", "program": "our DFT code", "known_error": "In our tests on over 100 crystals, our DFT code's and VASP's mean charges of an element differed by 0.01 e in the median, and by about 0.3 e at most, in perchlorates, where our DFT code's match a calculation with all the electrons."}, "notes": ["A Bader charge is not an oxidation state: in a salt it's usually smaller, and in an alloy it also counts how the atoms share the space.", "Our own script averages the atoms' charges, and gives any maximum of the density on a bond between two like atoms of a non-metal or metalloid to those atoms.", "The remaining notes are on the crystal's structure and ground state.", "The gap in r²SCAN is typically 20 to 30% too narrow, by our tests."], "caution": "The crystal's structure or ground state is in some doubt; see the notes after the results.", "structure": {"cell": {"a": 9.631, "b": 8.631, "c": 5.268, "beta": 105.91}, "sites": [["Ca", "4a", 0, 0.1866, 0], ["Al", "4a", 0.0081, 0.4107, 0.5208], ["Al", "4a", 0.2972, 0.402, 0.9695], ["Si", "4a", 0.2223, 0.0963, 0.5418], ["O", "4a", 0.1065, 0.4266, 0.8833], ["O", "4a", 0.1402, 0.2576, 0.4626], ["O", "4a", 0.1626, 0.0111, 0.7714], ["O", "4a", 0.3737, 0.4742, 0.7329], ["O", "4a", 0.3719, 0.2226, 0.0802], ["O", "4a", 0.3973, 0.0898, 0.634]], "relaxed_in": "r²SCAN", "starting_structure": "a calculated one from the Materials Project"}, "values": {"mean_charges_e": {"Ca": 1.62, "Al": 2.58, "Si": 3.33, "O": -1.68}, "mean_basin_volumes_Å3": {"Ca": 11.3, "Al": 3.4, "Si": 2.8, "O": 14.1}}, "ground_state": {"method": "r²SCAN", "program": "our DFT code", "energy_above_hull_meV_per_atom": 56, "magnetic_order": "none"}, "notes_on_the_results": {"notes": ["The remaining notes are on the crystal's structure and ground state.", "Another structure of this formula, one from the Materials Project in space group C2, lies 36 meV per atom below the crystal."]}, "run_times": {"this_property": ["Our DFT code, r²SCAN single point with Bader charges (20 atoms, 180 k-points): 9 s on 16 vCPUs (AMD EPYC)."]}}